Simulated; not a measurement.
{"formula": "LiTaOsGe", "space_group": "F-43m", "property": "effective masses", "method": {"name": "r²SCAN without spin–orbit coupling or phonons, as the bare bands' conductivity masses, averaged over each edge's carriers at 300 K", "program": "The DFT code and BoltzTraP2 26.3.1", "known_error": "We have no test on the edges of a gap that may lie between d levels, whose masses depend strongly on the functional."}, "notes": ["The distance to the next band is the least at one k-point, among the states within 0.1 eV of the edge.", "Spin–orbit coupling on its heavy atoms can change the masses markedly.", "Spin–orbit coupling splits a degenerate valence top, and in our tests on nine cubic crystals made the holes' density-of-states mass 1.8 times lighter.", "The remaining notes are on the crystal's structure and ground state.", "In an intermetallic compound, boride, carbide or silicide of a transition metal, the gap in r²SCAN can be too wide as well as too narrow."], "values": {"electron_mass_mₑ": 0.39, "electron_density_of_states_mass_mₑ": 0.78, "effective_density_of_conduction_states_at_300_K_per_cm3": 1.7e+19, "conduction_bottom_at": "X", "distance_to_the_next_conduction_band_eV": 1.48, "hole_mass_mₑ": 0.51, "hole_density_of_states_mass_mₑ": 2.1, "effective_density_of_valence_states_at_300_K_per_cm3": 7.4e+19, "valence_top_at": "L", "distance_to_the_next_valence_band_eV": 0.0}, "structure": {"cell": {"a": 6.113}, "sites": [["Li", "4a", 0, 0, 0], ["Ta", "4c", 0.25, 0.25, 0.25], ["Os", "4b", 0.5, 0.5, 0.5], ["Ge", "4d", 0.75, 0.75, 0.75]], "relaxed_in": "r²SCAN", "starting_structure": "a calculated one from the Alexandria database"}, "ground_state": {"method": "r²SCAN", "program": "dft", "energy_above_hull_meV_per_atom": 0, "magnetic_order": "none"}, "notes_on_the_results": {"notes": ["Two bands meet at the valence top, to within 5 meV."]}, "run_times": {"this_property": ["r²SCAN single point with band energies, 6 runs (4 atoms, 6×6×6 k-mesh): from 7 s (bands at 45 k-points) to 12 s (bands at 320 k-points) on 4 vCPUs (Intel Xeon), summing to 57 s.", "BoltzTraP2, band interpolation and Boltzmann transport (4 atoms, 3 bands, 472 irreducible k-points): 32 s on 4 vCPUs (Intel Xeon).", "Together these used 5.9 vCPU-minutes."]}}